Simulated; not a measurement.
{"fragment": "MoH2Cp2", "formula": "MoC10H12", "covered_by": "O*, 18 in the cell, or 10.8 a nm²", "abbreviations": {"Cp": "cyclopentadienyl, C5H5"}, "face": "Mo(321)", "about": "Part of a network of reactions for the thermal atomic layer deposition of Mo on itself. The slab was cut from the crystal at rev-vdW-DF2's lattice (a = 3.149 Å), and is 8.2 Å thick, with its lowest 45% of atoms held. It has narrow (110) terraces, between close-packed steps. In rev-vdW-DF2's tests of this slab with Cl, CO and an adatom, a finer k-mesh than the energies' moved an energy of adsorption by up to 0.02 eV (0.9%), a wider cell (where the site was the same) by 0.010 eV (0.5%), and more held layers by 0.007 eV (0.4%), where the percentages are of those energies' mean size.", "method": "Plane-wave PAW DFT in our DFT code. rev-vdW-DF2 made the structures and vibrations, from starts that learned potentials proposed, and r²SCAN+rVV10, optB88-vdW and RPBE are single points on those structures. optB88-vdW is close kin to rev-vdW-DF2, so their agreement shows little. RPBE has no dispersion, so it binds large fragments too weakly, to the slab and to each other. A star marks what is adsorbed. Energies are electronic, with no zero-point energy unless they say so. PET-MAD ran with D3 dispersion. The slab is Mo99, with its lowest 45 atoms held, in a cell of 1.67 nm² by 25 Å, with a dipole correction. Its k-mesh is 2×2 shifted for structures and 2×2 shifted for energies, which are extrapolated from a Gaussian smearing of 0.2 eV. Each energy had a search for lower electronic states. rev-vdW-DF2's also tested for a magnet, and the other methods have spin only where it found one. In a bond or a structure the slab's atoms are marked (s) and the layer's (l), and z is from the slab's highest atom under the layer alone. Atoms count as bonded within 1.22 times the sum of their covalent radii plus 0.1 Å, and hollows of different stacking aren't told apart. Wavenumbers are with the slab held still, so by the reduced mass the stretch of a bond to one of its atoms is too low, by up to about half where that atom is much the lighter. The layer is held still too, so the stretch of a heavy atom's bond to one of its light atoms can be several times too low. The layer's copies are spectators, and whatever the equation names is added to them. Every structure has that same count, which stay whole on the slab but are arranged anew, and its energy is taken against the layer alone, as its own search arranged it, which needn't be the lowest way. What is added can squeeze the spectators into the rest of a small cell, which can cost more than on a wide face at this coverage. Only a metal atom that is added, bare or in a complex, may bond to spectators, and not if one of its ligands is their like. Any other bond to one counts as another species, and so as another step. Whether such a layer would form, or last at a process's temperature, isn't tested here.", "the_layer_alone_in_rev-vdW-DF2": {"copies_by_their_bonds": {"O to 3 Mo": 18}}, "known_errors": ["Against 9 binding energies of H, O and small molecules on Ru, Rh and Ir, derived from measurements, the mean absolute error was 0.33 eV (29% of the mean size) in rev-vdW-DF2, 0.49 (43%) in r²SCAN+rVV10, 0.33 (29%) in optB88-vdW and 0.29 (25%) in RPBE. In rev-vdW-DF2, all of them were too strong. RPBE's error is mostly that of NH₃ and two alkanes, which it binds too weakly or not at all. In rev-vdW-DF2, 7 differences between them of over 0.2 eV (0.61 on average) were 25% off, and 100% had the right sign. So rev-vdW-DF2 missed our pass mark (0.2 eV and 25%, with differences under 50% off and 85% right in sign). Trends between faces are barely tested. No measured case had a halogen, a precursor or a large ligand, or was on Mo or a compound.", "In all 26 whole reactions that were checked against tabulated enthalpies (of metal halides, carbonyls and RuO₄), all four methods put the way from the gaseous precursor to the film too far uphill, by a mean 1.6 to 1.9 eV a molecule (47% to 57% of the mean size). Their spread doesn't show this error, and how it's shared among the steps is unknown.", "That check is of clean faces. Among spectators only two values were checked, water's binding among O on Ru and CO's barrier to burning among O on Rh (with 0.44 of a layer, against the measured 0.5), and the mean absolute error was 0.18 eV (20% of the mean size) in rev-vdW-DF2, 0.33 (37%) in r²SCAN+rVV10, 0.18 (21%) in optB88-vdW and 0.27 (30%) in RPBE. These are too few for a pass.", "A lower arrangement may exist. A fragment that is no step's reactant has seldom had such a start.", "Of 161 random states and tops on covered faces, a search twice as long from another seed found one lower by over 0.1 eV for 29 (18%), by 1.12 eV at most, and only a higher one for 25. It found one for 1 of the 2 that had none.", "In 14 random cases with no spin in the narrower cells, VASP's r²SCAN+rVV10 gave the saddles' heights over their two ends within 0.008 eV of this program's on average (1.0% of their mean size), and 0.04 eV at worst."], "search": "The learned potential PET-MAD relaxed 56 starts, and then 64 changes to the lowest. The starts brought the free molecule down onto the layer or into a hole in it, or took its poses from the clean face, so a lower form may lie behind a barrier. Some were set aside, as it broke up (7 starts). Another learned potential relaxed the lowest again. DFT relaxed 3 of the proposed structures.", "reaction": "MoH2Cp2(g) → MoH2Cp2*", "its_energy_eV": {"covered": {"rev-vdW-DF2": -1.51, "r²SCAN+rVV10": -1.86, "optB88-vdW": -1.4, "RPBE": 1.12, "range": "2.98 eV, 202% of their mean size (0.46 eV without RPBE)", "signs": "differ, but only by RPBE's"}, "clean": {"rev-vdW-DF2": -4.55, "r²SCAN+rVV10": -5.07, "optB88-vdW": -4.32, "RPBE": -2.2}}, "rise_from_the_clean_face_eV": {"rev-vdW-DF2": 3.04, "r²SCAN+rVV10": 3.21, "optB88-vdW": 2.92, "RPBE": 3.33, "range": "0.41 eV, 13% of their mean size (0.29 eV without RPBE)", "signs": "agree"}, "entrance": "PET-MAD pressed the molecule through the layer onto the slab and lifted it off in several ways, and DFT relaxed only the highest point of the lowest one or two, with the height of its centre held and springs that keep its bonds from stretching far, which can raise it. A point whose layer then moved by over 0.8 Å is passed over, so the easiest way in may be lower. It lay 2.8 Å from the slab, and at -0.82 eV against the free molecule in rev-vdW-DF2. So no clear barrier over the gas was seen, but the potential may hide one further in. In rev-vdW-DF2 it takes 0.5 eV/Å to hold it there, so it's on a steep slope, and the top lies elsewhere.", "in_rev-vdW-DF2": {"bonded": "Mo to 4 Mo; C to 1 Mo (×3); C to 3 Mo; C to 2 Mo (×2); H to 1 Mo; H to 2 Mo", "bonded_on_the_clean_face": "Mo to 6 Mo; C to 1 Mo (×3); C to 3 Mo (×2); C to 2 Mo; H to 1 Mo (×2)", "bonds_to_the_slab_Å": {"Mo1–Mo(s)": [2.6, 2.87, 2.89, 3.34], "C2–Mo(s)": [2.17], "C4–Mo(s)": [2.45, 2.46, 2.62], "C6–Mo(s)": [2.13], "C8–Mo(s)": [2.27, 2.51], "C10–Mo(s)": [2.39, 2.48], "C20–Mo(s)": [2.49], "H22–Mo(s)": [1.9], "H23–Mo(s)": [1.94, 2.04]}, "own_bonds_Å": {"C2–C4": 1.46, "Mo1–C6": 2.39, "C4–C6": 1.52, "Mo1–H7": 2.14, "C6–C8": 1.5, "C2–C10": 1.44, "C8–C10": 1.49, "Mo1–C12": 2.4, "Mo1–C14": 2.44, "C12–C14": 1.41, "Mo1–C16": 2.37, "C14–C16": 1.43, "Mo1–C18": 2.31, "C16–C18": 1.43, "Mo1–C20": 2.29, "C12–C20": 1.44, "C18–C20": 1.44, "Mo1–H22": 1.84, "Mo1–H23": 1.95}, "bader_charge_e": -1.17, "bader_charges_e": {"Mo1": 0.85, "C2": -0.16, "C4": -0.3, "C6": -0.41, "C8": -0.28, "C10": -0.22, "C12": -0.1, "C14": -0.09, "C16": -0.13, "C18": -0.13, "C20": -0.25}, "work_function_eV": {"the_layer_alone": 5.27, "with_it": 4.65}, "wavenumbers_cm-1": "68 75 108 123 142 160 166 216 242 262 276 293 319 332 407 460 478 525 568 579 593 707 743 789 798 802 808 815 824 844 848 885 890 897 918 948 955 964 978 988 1007 1025 1038 1045 1054 1097 1098 1140 1182 1212 1223 1227 1274 1314 1321 1342 1371 1392 1413 2731 2774 3010 3091 3100 3130 3130 3137 3141 3153", "to_the_nearest_spectators_Å": ["H22–O(l) 2.43", "C2–O(l) 2.48", "H9–O(l) 2.50"], "structure_Å": "Mo1 0.00 0.00 1.08; C2 0.40 4.63 2.04; H3 0.93 5.24 2.76; C4 1.05 3.58 1.25; H5 2.11 3.38 1.43; C6 0.12 2.38 1.32; H7 0.50 1.77 2.18; C8 -1.23 3.01 1.50; H9 -2.04 2.39 1.88; C10 -1.01 4.38 2.05; H11 -1.70 4.84 2.76; C12 -1.86 -0.71 2.42; H13 -2.89 -0.63 2.07; C14 -1.16 0.21 3.22; H15 -1.56 1.16 3.58; C16 0.17 -0.26 3.42; H17 0.94 0.23 4.02; C18 0.30 -1.53 2.78; H19 1.15 -2.21 2.84; C20 -0.95 -1.79 2.13; H21 -1.30 -2.80 1.80; H22 1.82 0.23 1.06; H23 -1.50 -0.19 -0.16; Mo(s) -0.40 -0.24 -1.75; Mo(s) -0.14 2.79 -0.75; Mo(s) -0.32 -2.60 -0.14; Mo(s) 1.95 -1.31 -0.04; Mo(s) -0.02 5.74 0.22; Mo(s) 2.14 4.27 -0.84; Mo(s) -2.28 4.37 0.02; Mo(s) -2.44 1.42 -0.97; O(l) 3.20 1.85 -0.11; O(l) 1.02 6.95 1.43; O(l) -3.77 1.19 0.53"}, "doubts": ["Some of these results are doubtful; see the notes after them."], "notes_on_the_results": {"doubts": ["MoH2Cp2* has a ring that lies on the surface, and holds its Mo by only one carbon, so it's well on the way to splitting.", "In rev-vdW-DF2 2 of 3 starts of MoH2Cp2* didn't stay as they were. The lowest of those became MoHCp2* + H*, 0.63 eV below the given state, which may be short-lived.", "On PET-MAD 7 of 56 starts of MoH2Cp2* broke up, so it may split where it reaches the slab, as most of those starts put it in a ready hole in the layer. Its state is only the lowest that stayed whole.", "MoH2Cp2* on the clean face has a ring that lies on the slab, and holds its Mo by only one carbon, so it's well on the way to splitting.", "On PET-MAD 18 of 112 starts of MoH2Cp2* on the clean face broke up, so it may split as it lands. Its state is only the lowest that stayed whole."]}, "run_times": ["a search for a fragment's layers with the learned potential PET-MAD (139 atoms): 3,742 s on 16 vCPUs (AMD EPYC).", "anneals by molecular dynamics, and relaxations with a learned potential, and not DFT (117 atoms): 138 s on one shared H100.", "relaxations with a learned potential, and not DFT, 2 runs (117 to 140 atoms): 1 s each on one shared H100.", "rev-vdW-DF2 relaxation of a slab in our DFT code, 7 runs (117 to 140 atoms): 170 to 851 s each on 16 vCPUs (AMD EPYC, Intel Xeon).", "rev-vdW-DF2 single point on a slab in our DFT code, with a search for lower electronic states, 6 runs (117 to 140 atoms): 55 to 2,454 s each on 16 vCPUs (AMD EPYC, Intel Xeon).", "a search for a fragment's poses with the learned potential PET-MAD (122 atoms): 1,407 s on 16 vCPUs (AMD EPYC).", "a search for a fragment's poses among spectators with the learned potential PET-MAD (140 atoms): 1,596 s on 16 vCPUs (AMD EPYC).", "r²SCAN+rVV10 single point on a slab in our DFT code, with a search for lower electronic states, 4 runs (117 to 140 atoms): 299 to 1,663 s each on 16 vCPUs (AMD EPYC).", "optB88-vdW single point on a slab in our DFT code, with a search for lower electronic states, 4 runs (117 to 140 atoms): 70 to 1,906 s each on 16 vCPUs (AMD EPYC, Intel Xeon).", "RPBE single point on a slab in our DFT code, with a search for lower electronic states, 4 runs (117 to 140 atoms): 64 to 879 s each on 16 vCPUs (AMD EPYC, Intel Xeon).", "rev-vdW-DF2 force constants of an adsorbate by finite differences in our DFT code, 4 runs (140 atoms): 1,506 to 1,664 s each on 16 vCPUs (AMD EPYC).", "rev-vdW-DF2 relaxation with a molecule's height held in our DFT code, with the learned potential PET-MAD choosing the steps, 2 runs (140 atoms): 1,036 to 1,114 s each on 16 vCPUs (AMD EPYC, Intel Xeon)."]}